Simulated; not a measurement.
{"formula": "La2Si3O9", "space_group": "C2/m", "property": "spin–orbit splittings at the band edges", "method": {"name": "r²SCAN with spin–orbit coupling", "program": "dft", "known_error": "In our tests on 11 semiconductors with no atom heavier than tellurium, r²SCAN's split-off energies were typically 5% under the measured ones (in Carrier and Wei, arXiv:cond-mat/0403409), while its gaps are usually too narrow, and its spin splittings have had only one test against measurement (Sakano et al., arXiv:1205.3005)."}, "notes": ["The bands, and so the gap, were made self-consistent with spin–orbit coupling, with no atom moved.", "The crystal has an inversion, which with time reversal keeps every level twofold, so no band's spins are split.", "Coordinates of k are in the reciprocal axes of the conventional cell.", "The remaining notes are on the crystal's structure and ground state.", "The gap in r²SCAN is typically 20 to 30% too narrow, by our tests."], "caution": "The crystal's structure or ground state is in some doubt; see the notes after the results.", "structure": {"cell": {"a": 16.621, "b": 5.489, "c": 7.393, "beta": 111.34}, "sites": [["La", "4i", 0.1135, 0, 0.7141], ["La", "4i", 0.2102, 0, 0.3296], ["Si", "4g", 0, 0.2367, 0], ["Si", "4i", 0.3314, 0, 0.9566], ["Si", "4i", 0.4316, 0, 0.5732], ["O", "4h", 0, 0.2976, 0.5], ["O", "4i", 0.0222, 0, 0.1703], ["O", "4i", 0.2635, 0, 0.7375], ["O", "4i", 0.2877, 0, 0.1155], ["O", "4i", 0.4761, 0, 0.8238], ["O", "8j", 0.1083, 0.2541, 0.0134], ["O", "8j", 0.1436, 0.2792, 0.4876]], "relaxed_in": "r²SCAN", "starting_structure": "a calculated one from the Materials Project"}, "values": {"r²SCAN_gap_without_the_coupling_eV": 5.13, "r²SCAN_gap_with_the_coupling_eV": 5.12, "valence_top_at": "zone-boundary point k = (1, 0, 0)", "conduction_bottom_at": "zone-boundary point k = (1, 0, 0)", "valence_spin_splitting_meV": 0, "valence_spin_splitting_coefficient_α_eV_Å": 0, "conduction_spin_splitting_meV": 0, "conduction_spin_splitting_coefficient_α_eV_Å": 0}, "ground_state": {"method": "r²SCAN", "program": "dft", "energy_above_hull_meV_per_atom": 72, "magnetic_order": "none"}, "notes_on_the_results": {"notes": ["Without the coupling, neither edge is a threefold level that lies clear of the other bands, so no split-off energy is given.", "The remaining notes are on the crystal's structure and ground state.", "The crystal's relaxation began in space group P-1 with 28 atoms in the primitive cell, and ended within 0.03 Å of the higher symmetry of space group C2/m.", "Another structure of this formula, one from the Materials Project in space group P6_3/m, lies 29 meV per atom below the crystal."]}, "run_times": {"this_property": ["r²SCAN+SOC single point with band energies (28 atoms, 36 k-points, with a search for the band edges over many further k-points): 26 s on 16 vCPUs (AMD EPYC)."]}}